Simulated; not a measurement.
{"series": "Core levels of the products of the adsorption of XeF2 on hydroxylated amorphous oxides", "what_changes": "the oxide", "about": "These values are gathered from the members' own records, and the series may have further members that aren't given here. A pair of members is compared in the methods that have both. The methods disagree on it if two put it in opposite orders, each by more than any stated margin, and it's otherwise too close to tell if one is within that margin. Signs are counted likewise. A percentage is null where the mean size is within the margin. Agreement between methods doesn't show that they're right.", "quantities": [{"quantity": "F 1s binding energy from the clean face's vacuum level, in eV", "methods_and_checks": ["Plane-wave PAW DFT in VASP 6.6.1, as the difference of total energies with and without a core hole, corrected on a surface for the hole's periodic images. Each functional takes the same structure, which r²SCAN+rVV10 in our DFT code relaxed, mostly from a learned potential's proposal. Each element's binding energies are tied to one measured line, so the functionals' agreement on their size shows little, and it's their changes between members that test them. The runs have a frozen core, and on our test molecules r²SCAN's 2p shifts of Al, Si, P and S were on average 6 to 7% larger than all-electron PySCF's, by up to 0.6 eV, and some metals' were off by as large a share or more. A small shift whose initial- and final-state parts nearly cancel can be off by a larger one. A member with unlike atoms of an element gives the sort that its note names. Unless the quantity names an element, that atom can be of another element from one member to the next, as the one that binds comes first. Outside metals each face has its own zero, its vacuum level, so a change of binding energy between faces includes that of their potentials, and spectra wouldn't show it as it stands. Members can differ in their site and coverage, and their own records have the known errors."], "members": [{"member": "amorphous Al₂O₃ with 7.2 OH per nm²", "note": "1s of F, bonded to 2 Al of the surface; its sort is unchecked against measurements", "r²SCAN": 690.06, "HSE06": 689.96, "PBEsol": 689.98}, {"member": "amorphous SiO₂ with 4.1 OH per nm²", "note": "1s of F, bonded to Si of the surface; its sort is unchecked against measurements", "r²SCAN": 693.06, "HSE06": 693.01, "PBEsol": 692.98}, {"member": "amorphous HfO₂ with 6.7 OH per nm²", "note": "1s of F, bonded to 2 Hf of the surface; its sort is unchecked against measurements", "r²SCAN": 688.97, "HSE06": 688.89, "PBEsol": 688.93}], "agreement": {"margin": 0.1, "all methods": {"on_each_member's_sign": {"agree": 3, "disagree": 0}, "on_each_pair's_order": {"agree": 3, "disagree": 0}}, "HSE06 against r²SCAN": {"on_each_member's_sign": {"agree": 3, "disagree": 0}, "on_each_pair's_order": {"agree": 3, "disagree": 0}, "mean_difference": -0.0767, "mean_absolute_difference_as_percent_of_the_mean_size": 0.0, "mean_absolute_difference_in_changes_between_members_as_percent_of_their_mean_size": 1.2}, "PBEsol against r²SCAN": {"on_each_member's_sign": {"agree": 3, "disagree": 0}, "on_each_pair's_order": {"agree": 3, "disagree": 0}, "mean_difference": -0.0667, "mean_absolute_difference_as_percent_of_the_mean_size": 0.0, "mean_absolute_difference_in_changes_between_members_as_percent_of_their_mean_size": 1.0}}}, {"quantity": "shift from free XeF2's F bonded to Xe, in eV", "methods_and_checks": ["Plane-wave PAW DFT in VASP 6.6.1, as the difference of total energies with and without a core hole, corrected on a surface for the hole's periodic images. Each functional takes the same structure, which r²SCAN+rVV10 in our DFT code relaxed, mostly from a learned potential's proposal. Each element's binding energies are tied to one measured line, so the functionals' agreement on their size shows little, and it's their changes between members that test them. The runs have a frozen core, and on our test molecules r²SCAN's 2p shifts of Al, Si, P and S were on average 6 to 7% larger than all-electron PySCF's, by up to 0.6 eV, and some metals' were off by as large a share or more. A small shift whose initial- and final-state parts nearly cancel can be off by a larger one. A member with unlike atoms of an element gives the sort that its note names. Unless the quantity names an element, that atom can be of another element from one member to the next, as the one that binds comes first. Outside metals each face has its own zero, its vacuum level, so a change of binding energy between faces includes that of their potentials, and spectra wouldn't show it as it stands. Members can differ in their site and coverage, and their own records have the known errors."], "members": [{"member": "amorphous Al₂O₃ with 7.2 OH per nm²", "note": "1s of F, bonded to 2 Al of the surface; counted from free XeF2's F bonded to Xe; its sort is unchecked against measurements", "r²SCAN": -1.28, "HSE06": -1.26, "PBEsol": -1.48}, {"member": "amorphous SiO₂ with 4.1 OH per nm²", "note": "1s of F, bonded to Si of the surface; counted from free XeF2's F bonded to Xe; its sort is unchecked against measurements", "r²SCAN": 1.72, "HSE06": 1.79, "PBEsol": 1.52}, {"member": "amorphous HfO₂ with 6.7 OH per nm²", "note": "1s of F, bonded to 2 Hf of the surface; counted from free XeF2's F bonded to Xe; its sort is unchecked against measurements", "r²SCAN": -2.37, "HSE06": -2.33, "PBEsol": -2.53}], "agreement": {"margin": 0.1, "all methods": {"on_each_member's_sign": {"agree": 3, "disagree": 0}, "on_each_pair's_order": {"agree": 3, "disagree": 0}}, "HSE06 against r²SCAN": {"on_each_member's_sign": {"agree": 3, "disagree": 0}, "on_each_pair's_order": {"agree": 3, "disagree": 0}, "mean_difference": 0.0433, "mean_absolute_difference_as_percent_of_the_mean_size": 2.4, "mean_absolute_difference_in_changes_between_members_as_percent_of_their_mean_size": 1.2}, "PBEsol against r²SCAN": {"on_each_member's_sign": {"agree": 3, "disagree": 0}, "on_each_pair's_order": {"agree": 3, "disagree": 0}, "mean_difference": -0.187, "mean_absolute_difference_as_percent_of_the_mean_size": 10.4, "mean_absolute_difference_in_changes_between_members_as_percent_of_their_mean_size": 1.0}}}, {"quantity": "Xe 3d5/2 binding energy from the clean face's vacuum level, in eV", "methods_and_checks": ["Plane-wave PAW DFT in VASP 6.6.1, as the difference of total energies with and without a core hole, corrected on a surface for the hole's periodic images. Each functional takes the same structure, which r²SCAN+rVV10 in our DFT code relaxed, mostly from a learned potential's proposal. Each element's binding energies are tied to one measured line, so the functionals' agreement on their size shows little, and it's their changes between members that test them. The runs have a frozen core, and on our test molecules r²SCAN's 2p shifts of Al, Si, P and S were on average 6 to 7% larger than all-electron PySCF's, by up to 0.6 eV, and some metals' were off by as large a share or more. A small shift whose initial- and final-state parts nearly cancel can be off by a larger one. A member with unlike atoms of an element gives the sort that its note names. Unless the quantity names an element, that atom can be of another element from one member to the next, as the one that binds comes first. Outside metals each face has its own zero, its vacuum level, so a change of binding energy between faces includes that of their potentials, and spectra wouldn't show it as it stands. Members can differ in their site and coverage, and their own records have the known errors."], "members": [{"member": "amorphous Al₂O₃ with 7.2 OH per nm²", "note": "3d5/2 of Xe (which has no bond to the surface); its sort is unchecked against measurements", "r²SCAN": 675.72, "HSE06": 675.71, "PBEsol": 675.63}, {"member": "amorphous SiO₂ with 4.1 OH per nm²", "note": "3d5/2 of Xe in FXe, bonded to F, and to O of the surface; its own record has a doubt; its sort is unchecked against measurements. Its energy was slow to settle, probably as electrons drifted into a level that the hole pulls down, so every functional's value may include some or all of that transfer. Its values, but for PBEsol's, are from a second start, which stops sooner, with less transfer of electrons, and where a transfer is real the first may be the better.", "r²SCAN": 678.25, "HSE06": 678.51, "PBEsol": 678.06}, {"member": "amorphous HfO₂ with 6.7 OH per nm²", "note": "3d5/2 of Xe (which has no bond to the surface); its sort is unchecked against measurements", "r²SCAN": 674.63, "HSE06": 674.6, "PBEsol": 674.58}], "agreement": {"margin": 0.1, "all methods": {"on_each_member's_sign": {"agree": 3, "disagree": 0}, "on_each_pair's_order": {"agree": 3, "disagree": 0}}, "HSE06 against r²SCAN": {"on_each_member's_sign": {"agree": 3, "disagree": 0}, "on_each_pair's_order": {"agree": 3, "disagree": 0}, "mean_difference": 0.0733, "mean_absolute_difference_as_percent_of_the_mean_size": 0.0, "mean_absolute_difference_in_changes_between_members_as_percent_of_their_mean_size": 8.0}, "PBEsol against r²SCAN": {"on_each_member's_sign": {"agree": 3, "disagree": 0}, "on_each_pair's_order": {"agree": 3, "disagree": 0}, "mean_difference": -0.11, "mean_absolute_difference_as_percent_of_the_mean_size": 0.0, "mean_absolute_difference_in_changes_between_members_as_percent_of_their_mean_size": 3.9}}}, {"quantity": "shift from free XeF2's Xe bonded to 2 F, in eV", "methods_and_checks": ["Plane-wave PAW DFT in VASP 6.6.1, as the difference of total energies with and without a core hole, corrected on a surface for the hole's periodic images. Each functional takes the same structure, which r²SCAN+rVV10 in our DFT code relaxed, mostly from a learned potential's proposal. Each element's binding energies are tied to one measured line, so the functionals' agreement on their size shows little, and it's their changes between members that test them. The runs have a frozen core, and on our test molecules r²SCAN's 2p shifts of Al, Si, P and S were on average 6 to 7% larger than all-electron PySCF's, by up to 0.6 eV, and some metals' were off by as large a share or more. A small shift whose initial- and final-state parts nearly cancel can be off by a larger one. A member with unlike atoms of an element gives the sort that its note names. Unless the quantity names an element, that atom can be of another element from one member to the next, as the one that binds comes first. Outside metals each face has its own zero, its vacuum level, so a change of binding energy between faces includes that of their potentials, and spectra wouldn't show it as it stands. Members can differ in their site and coverage, and their own records have the known errors."], "members": [{"member": "amorphous Al₂O₃ with 7.2 OH per nm²", "note": "3d5/2 of Xe (which has no bond to the surface); counted from free XeF2's Xe bonded to 2 F; its sort is unchecked against measurements", "r²SCAN": -3.9, "HSE06": -4.12, "PBEsol": -3.85}, {"member": "amorphous SiO₂ with 4.1 OH per nm²", "note": "3d5/2 of Xe in FXe, bonded to F, and to O of the surface; counted from free XeF2's Xe bonded to 2 F; its own record has a doubt; its sort is unchecked against measurements. Its energy was slow to settle, probably as electrons drifted into a level that the hole pulls down, so every functional's value may include some or all of that transfer. Its values, but for PBEsol's, are from a second start, which stops sooner, with less transfer of electrons, and where a transfer is real the first may be the better.", "r²SCAN": -1.36, "HSE06": -1.32, "PBEsol": -1.42}, {"member": "amorphous HfO₂ with 6.7 OH per nm²", "note": "3d5/2 of Xe (which has no bond to the surface); counted from free XeF2's Xe bonded to 2 F; its sort is unchecked against measurements", "r²SCAN": -4.99, "HSE06": -5.23, "PBEsol": -4.9}], "agreement": {"margin": 0.1, "all methods": {"on_each_member's_sign": {"agree": 3, "disagree": 0}, "on_each_pair's_order": {"agree": 3, "disagree": 0}}, "HSE06 against r²SCAN": {"on_each_member's_sign": {"agree": 3, "disagree": 0}, "on_each_pair's_order": {"agree": 3, "disagree": 0}, "mean_difference": -0.14, "mean_absolute_difference_as_percent_of_the_mean_size": 4.9, "mean_absolute_difference_in_changes_between_members_as_percent_of_their_mean_size": 7.7}, "PBEsol against r²SCAN": {"on_each_member's_sign": {"agree": 3, "disagree": 0}, "on_each_pair's_order": {"agree": 3, "disagree": 0}, "mean_difference": 0.0267, "mean_absolute_difference_as_percent_of_the_mean_size": 2.0, "mean_absolute_difference_in_changes_between_members_as_percent_of_their_mean_size": 4.1}}}, {"quantity": "shift from the substrate's own line, of a surface atom that the species has changed, in eV", "methods_and_checks": ["Plane-wave PAW DFT in VASP 6.6.1, as the difference of total energies with and without a core hole, corrected on a surface for the hole's periodic images. Each functional takes the same structure, which r²SCAN+rVV10 in our DFT code relaxed, mostly from a learned potential's proposal. Each element's binding energies are tied to one measured line, so the functionals' agreement on their size shows little, and it's their changes between members that test them. The runs have a frozen core, and on our test molecules r²SCAN's 2p shifts of Al, Si, P and S were on average 6 to 7% larger than all-electron PySCF's, by up to 0.6 eV, and some metals' were off by as large a share or more. A small shift whose initial- and final-state parts nearly cancel can be off by a larger one. A member with unlike atoms of an element gives the sort that its note names. Unless the quantity names an element, that atom can be of another element from one member to the next, as the one that binds comes first. Outside metals each face has its own zero, its vacuum level, so a change of binding energy between faces includes that of their potentials, and spectra wouldn't show it as it stands. Members can differ in their site and coverage, and their own records have the known errors."], "members": [{"member": "amorphous Al₂O₃ with 7.2 OH per nm²", "note": "2p3/2 of surface Al bonded to 3 O, and to 2 F of the species; its sort is unchecked against measurements", "r²SCAN": 1.09, "HSE06": 1.15, "PBEsol": 1.02}, {"member": "amorphous SiO₂ with 4.1 OH per nm²", "note": "2p3/2 of surface Si bonded to 3 O, and to F of the species; its sort is unchecked against measurements", "r²SCAN": 0.61, "HSE06": 0.63, "PBEsol": 0.61}, {"member": "amorphous HfO₂ with 6.7 OH per nm²", "note": "4f7/2 of surface Hf bonded to 6 O, and to F of the species; its sort is unchecked against measurements", "r²SCAN": 0.19, "HSE06": 0.2, "PBEsol": 0.17}], "agreement": {"margin": 0.1, "all methods": {"on_each_member's_sign": {"agree": 3, "disagree": 0}, "on_each_pair's_order": {"agree": 3, "disagree": 0}}, "HSE06 against r²SCAN": {"on_each_member's_sign": {"agree": 3, "disagree": 0}, "on_each_pair's_order": {"agree": 3, "disagree": 0}, "mean_difference": 0.03, "mean_absolute_difference_as_percent_of_the_mean_size": 4.8, "mean_absolute_difference_in_changes_between_members_as_percent_of_their_mean_size": 5.6}, "PBEsol against r²SCAN": {"on_each_member's_sign": {"agree": 3, "disagree": 0}, "on_each_pair's_order": {"agree": 3, "disagree": 0}, "mean_difference": -0.03, "mean_absolute_difference_as_percent_of_the_mean_size": 4.8, "mean_absolute_difference_in_changes_between_members_as_percent_of_their_mean_size": 7.8}}}]}